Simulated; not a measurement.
{"formula": "C12H18Cl4N2", "space_group": "P-1", "property": "orbital make-up of the electronic states", "method": {"name": "r²SCAN+rVV10, with Löwdin's projections of the states", "program": "our DFT code", "known_error": "In our tests on 61 crystals, our DFT code and VASP agreed within 0.05 eV on a centre and 1 point on a share nine times in ten, but another choice of orbitals often changes a share by 10 to 60% of itself, and typically moves a centre by 0.1 eV, or by 0.3 for an early metal's d and 0.7 for a metal's p."}, "notes": ["Our DFT code projects the states on free atoms' orbitals, made orthogonal by Löwdin's method, and our own script averages over energy, so counts and shares are approximate.", "A shell's centre is the mean energy of the middle 80% of its filled states, over all its element's atoms, and its marks are the means around their 10% and 90% points. Its count includes its share of the bonds, so a formally empty shell has one too.", "Energies are from the valence-band top, and states are counted down to −12 eV. A shell may have gaps between its marks, so its centre is a mean and needn't be a level. Weight in a distant band can pull a mark far out, and the centre too.", "The shares of the highest filled and the lowest empty state are means over any states that are degenerate with them. Those within 0.3 eV can differ, since a flatter band nearby can outweigh that state.", "The remaining notes are on the crystal's structure and ground state.", "In a crystal of molecules, the gap in r²SCAN+rVV10 was typically 35 to 45% narrower than by G₀W₀ in our tests."], "caution": "Some of these results are doubtful; see the notes after them.", "structure": {"cell": {"a": 5.525, "b": 9.182, "c": 15.05, "alpha": 101.17, "beta": 89.37, "gamma": 95.58}, "sites": [["C", "2i", -0.0041, 0.3525, 0.3683], ["C", "2i", 0.0513, 0.4185, 0.2857], ["C", "2i", 0.0731, 0.5516, 0.8605], ["C", "2i", 0.098, 0.7648, 0.4752], ["C", "2i", 0.1066, 0.2009, 0.4735], ["C", "2i", 0.1708, 0.7855, 0.8158], ["C", "2i", 0.1523, 0.2591, 0.3956], ["C", "2i", 0.2103, 0.6147, 0.5802], ["C", "2i", 0.2572, 0.6729, 0.5025], ["C", "2i", 0.2727, 0.5861, 0.9316], ["C", "2i", 0.3739, 0.8274, 0.8851], ["C", "2i", 0.4445, 0.1463, 0.7389], ["H", "2i", -0.0022, 0.1705, 0.1544], ["H", "2i", 0.0469, 0.4311, 0.837], ["H", "2i", 0.0682, 0.5404, 0.3042], ["H", "2i", 0.0986, 0.4116, 0.1084], ["H", "2i", 0.134, 0.8103, 0.4144], ["H", "2i", 0.2171, 0.8385, 0.7581], ["H", "2i", 0.1673, 0.7889, 0.9973], ["H", "2i", 0.2298, 0.1282, 0.4937], ["H", "2i", 0.2296, 0.3863, 0.2587], ["H", "2i", 0.2226, 0.5371, 0.9903], ["H", "2i", 0.3123, 0.2321, 0.3556], ["H", "2i", 0.3337, 0.5424, 0.6012], ["H", "2i", 0.3919, 0.9472, 0.9115], ["H", "2i", 0.3064, 0.1245, 0.788], ["H", "2i", 0.4181, 0.6467, 0.4631], ["H", "2i", 0.4709, 0.7732, 1.0062], ["H", "2i", 0.4418, 0.5448, 0.9037], ["H", "2i", 0.5464, 0.7927, 0.8566], ["N", "2i", 0.1376, 0.6242, 0.7844], ["N", "2i", 0.3203, 0.7506, 0.9626], ["Cl", "2i", 0.179, 0.1965, 0.9429], ["Cl", "2i", 0.2693, 0.8635, 0.2104], ["Cl", "2i", 0.3955, 0.0126, 0.6379], ["Cl", "2i", 0.4179, 0.3288, 0.7205]], "relaxed_in": "r²SCAN+rVV10", "starting_structure": "a measured one from the Crystallography Open Database"}, "values": {"filled_shells": {"C 2p": {"electrons_per_atom": 2.9, "centre_eV": -5.09, "lower_mark_eV": -9.0, "upper_mark_eV": -1.4}, "H 1s": {"electrons_per_atom": 0.7, "centre_eV": -5.81, "lower_mark_eV": -10.4, "upper_mark_eV": -2.6}, "N 2p": {"electrons_per_atom": 3.6, "centre_eV": -6.04, "lower_mark_eV": -10.9, "upper_mark_eV": -0.2}, "Cl 3p": {"electrons_per_atom": 5.2, "centre_eV": -2.85, "lower_mark_eV": -6.7, "upper_mark_eV": -1.3}}, "shares_within_0.3_eV_of_the_valence_band_top_percent": {"N 2p": 58, "H 1s": 19, "C 2p": 10, "Cl 3p": 5, "the rest": 7}, "shares_within_0.3_eV_of_the_conduction_band_bottom_percent": {"Cl 3p": 42, "C 2p": 14, "H 1s": 2, "the rest": 41}, "shares_of_the_highest_filled_state_percent": {"N 2p": 60, "H 1s": 19, "C 2p": 10, "Cl 3p": 4, "the rest": 7}, "shares_of_the_lowest_empty_state_percent": {"Cl 3p": 43, "C 2p": 11, "H 1s": 3, "the rest": 42}}, "ground_state": {"method": "r²SCAN+rVV10", "program": "our DFT code", "energy_above_hull_meV_per_atom": 198, "magnetic_order": "none"}, "notes_on_the_results": {"notes": ["What a shell has below the lowest energy that is counted, as in the 2s bands of N, O and F, is left out, so its count can be short. That limit may run through a band here, so the marks and centres of H 1s and N 2p may depend on it.", "The rest of the states lies in shells that aren't named, such as most elements' outer s, or in no orbital, as between the atoms. At the conduction-band bottom it is so large that the named shells are a poor description.", "The remaining notes are on the crystal's structure and ground state.", "Its volume ends 7% smaller than in the measured structure from which it began. The calculation leaves out thermal and zero-point expansion."]}, "run_times": {"this_property": ["Our DFT code, r²SCAN+rVV10 single point with density of states (72 atoms, 45 k-points, 280-point k-mesh for the density of states): 4.9 min on 16 vCPUs (Intel Xeon)."]}}